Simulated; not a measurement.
{"formula": "Sr2InGaS5", "space_group": "Cmc2_1", "property": "relaxed structure and formation energy", "method": {"name": "r²SCAN", "program": "dft", "known_error": "On compounds other than oxides and halides in our tests, it missed measured formation enthalpies by 0.06 eV per atom and volumes by 1.6% on average. Its competing phases and elements may have used any of our builds. Put on one zero, their energies agreed within 0.13 meV per atom in nine of ten, but about one magnetic run in fifty ended in another state."}, "notes": ["The hull is built from a list of measured and predicted phases of these elements, in the same method. Most of those were relaxed by a learned potential and then loosely by DFT, which in a few left the potential's cell as it was.", "A label such as Sr1 counts that element's sites, in the structure's order.", "Our list of phases has no other structure of this formula, so none was compared.", "The gap in r²SCAN is typically 20 to 30% too narrow, by our tests."], "values": {"formation_energy_eV_per_atom": -1.566, "energy_above_hull_meV_per_atom": 20, "cohesive_energy_eV_per_atom": 4.19, "band_gap_eV": 2.24, "gap_is_direct": false, "least_direct_gap_eV": 2.33, "density_g_per_cm3": 4.1, "volume_Å3_per_atom": 23.41, "magnetic_order": "none", "dimensions_of_bonding": 3, "is_polar": true, "nearest_neighbours_Å": {"Ga–S": 2.23, "In–S": 2.5, "Sr–S": 2.98}, "neighbours": {"Sr1": "8 S at 2.98 to 3.37 Å", "Sr2": "8 S (6 at 2.99 to 3.05 and 2 at 3.46 to 3.61 Å) [1 more S at 4.20 Å]", "In": "6 S (5 at 2.50 to 2.69 and 1 at 3.10 Å)", "Ga": "4 S (1 at 2.23, 1 at 2.32 and 2 at 2.33 Å) [GaS₄ tetrahedron, angles 100 to 116°]", "S1": "2 Ga at 2.33 Å (112° apart), 1 In at 3.10 Å and 2 Sr at 3.30 and 3.46 Å", "S2": "2 In at 2.60 Å (96° apart) and 3 Sr (2 at 3.05 and 1 at 3.10 Å)", "S3": "1 Ga at 2.32 Å, 2 In at 2.69 Å and 3 Sr (2 at 3.37 and 1 at 3.61 Å)", "S4": "1 In at 2.50 Å and 4 Sr (2 at 2.98 and 2 at 3.01 Å)", "S5": "1 Ga at 2.23 Å and 4 Sr (2 at 2.99 and 2 at 3.03 Å)"}, "shortest_distances_of_other_pairs_Å": {"In–Ga": 3.6, "Sr–In": 3.83, "Sr–Ga": 3.84, "Sr–Sr": 3.87, "In–In": 3.87, "Ga–Ga": 3.87}, "lowest_mixture_of_other_formulas": [{"formula": "SrGa2S4", "space_group": "Fddd", "share_of_atoms": 0.389, "formation_energy_eV_per_atom": -1.379, "structure_is_from": "the Materials Project"}, {"formula": "SrIn2S4", "space_group": "Fddd", "share_of_atoms": 0.389, "formation_energy_eV_per_atom": -1.293, "structure_is_from": "the Materials Project"}, {"formula": "SrS", "space_group": "Fm-3m", "share_of_atoms": 0.222, "formation_energy_eV_per_atom": -2.464, "structure_is_from": "the Materials Project"}], "energy_above_that_mixture_meV_per_atom": 20}, "structure": {"cell": {"a": 3.868, "b": 18.013, "c": 12.096}, "sites": [["Sr", "4a", 0, 0.1134, 0], ["Sr", "4a", 0, 0.1227, 0.3698], ["In", "4a", 0, 0.2186, 0.6521], ["Ga", "4a", 0, 0.4399, 0.2379], ["S", "4a", 0, 0.0471, 0.6324], ["S", "4a", 0, 0.2854, 0.0081], ["S", "4a", 0, 0.3171, 0.2971], ["S", "4a", 0, 0.3557, 0.6814], ["S", "4a", 0, 0.4979, 0.4005]], "relaxed_in": "r²SCAN", "before_relaxation": {"source": "a calculated one from the Alexandria database", "space_group": "Cmc2_1", "cell": {"a": 3.883, "b": 18.334, "c": 12.079}, "sites": [["Sr", "4a", 0, 0.113, 0], ["Sr", "4a", 0, 0.1199, 0.3721], ["In", "4a", 0, 0.2211, 0.6513], ["Ga", "4a", 0, 0.4395, 0.2338], ["S", "4a", 0, 0.0451, 0.6273], ["S", "4a", 0, 0.2838, 0.0049], ["S", "4a", 0, 0.3182, 0.2945], ["S", "4a", 0, 0.3563, 0.6823], ["S", "4a", 0, 0.4964, 0.3989]]}}, "notes_on_the_results": {"notes": ["DFT reaches this structure both by itself and after a learned potential has taken the relaxation's first steps. No distortion of lower symmetry was looked for, except any that an order of spins or orbitals brings, so the crystal may be unstable against one.", "Through its 8 S, Sr1 shares faces with 3 Sr, edges with 3 Sr, 3 In and 2 Ga, and corners with 4 Sr, 3 In and 2 Ga. Through its 8 S, Sr2 shares faces with 3 Sr and 1 In, edges with 3 Sr and 2 In, and corners with 4 Sr, 2 In and 5 Ga. Through its 6 S, In shares a face with 1 Sr, edges with 5 Sr, 2 In and 2 Ga, and corners with 5 Sr. Through its 4 S, Ga shares edges with 2 Sr and 2 In, and corners with 7 Sr and 2 Ga (Ga–S–Ga 112°).", "The formation energy is relative to fcc Sr (ferromagnetic in r²SCAN, unlike the real metal; the moments lower that metal by about 8 meV per Sr atom), tetragonal In, α-Ga and orthorhombic S₈.", "No moments survive from a start with parallel spins.", "The band gap is indirect, from Γ to the zone-boundary point k = (0, 1, 0). The least direct gap lies at a point near k = (0, 0.67, 0). Here k is in the reciprocal axes of the conventional cell."]}, "run_times": {"relaxation_and_ground_state": ["The learned potential PET-MAD, first guess at the structure, which DFT may not use (18 atoms): 18 s on 4 vCPUs (AMD EPYC).", "r²SCAN single point, 3 runs (18 atoms): from 35 s (24 k-points, spin-polarised) to 43 s (120 k-points) on 4 vCPUs (AMD EPYC), summing to 1.9 min.", "r²SCAN relaxation, 2 runs (18 atoms): 35 s (20 k-points, 6 steps) and 55 s (24 k-points, 7 steps) on 4 vCPUs (AMD EPYC).", "r²SCAN single point with band energies (18 atoms, 24 k-points, bands at 48 k-points): 22 s on 16 vCPUs (AMD EPYC).", "r²SCAN single point with band energies (18 atoms, 24 k-points, bands at 16 k-points): 32 s on 4 vCPUs (AMD EPYC).", "Together these used 23 vCPU-minutes."]}}